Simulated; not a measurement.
{"formula": "YCoRh2C", "space_group": "P4/mmm", "property": "orbital make-up of the electronic states", "method": {"name": "r²SCAN, with Löwdin's projections of the states", "program": "our DFT code", "known_error": "In our tests on 61 crystals, our DFT code and VASP agreed within 0.05 eV on a centre and 1 point on a share nine times in ten, but another choice of orbitals often changes a share by 10 to 60% of itself, and typically moves a centre by 0.1 eV, or by 0.3 for an early metal's d and 0.7 for a metal's p."}, "notes": ["Our DFT code projects the states on free atoms' orbitals, made orthogonal by Löwdin's method, and our own script averages over energy, so counts and shares are approximate.", "A shell's centre is the mean energy of the middle 80% of its filled states, over all its element's atoms, and its marks are the means around their 10% and 90% points. Its count includes its share of the bonds, so a formally empty shell has one too.", "Energies are from the Fermi level, and states are counted down to −12 eV, or −17 for Y 4d and C 2p. A shell may have gaps between its marks, so its centre is a mean and needn't be a level. Weight in a distant band can pull a mark far out, and the centre too.", "Densities of states are of both spins, and are converged to about 5%, except beside narrow peaks and in dips. Those at the Fermi level are averaged over about 0.1 eV, so beside a steep edge they take in its tail.", "The rest of the states lies in shells that aren't named, such as most elements' outer s, or in no orbital, as between the atoms. Most metals' empty p shells aren't projected on, so their neighbours' counts and shares take in part of that weight.", "The d shell of Y is wide enough to take in part of the neighbours' states, so its weight in the filled states and at the Fermi level can be too high.", "The remaining notes are on the crystal's structure and ground state.", "r²SCAN puts the magnetic metals Cr, Fe and Co too low in energy beside many of their compounds, so one that has been made can seem unstable, most of all where that element is among its competing phases.", "r²SCAN can give a metal moments that are too large, or that the real one lacks, and can choose the wrong order."], "structure": {"cell": {"a": 4.179, "c": 3.885}, "sites": [["Y", "1a", 0, 0, 0], ["Co", "1c", 0.5, 0.5, 0], ["Rh", "2e", 0, 0.5, 0.5], ["C", "1d", 0.5, 0.5, 0.5]], "relaxed_in": "r²SCAN", "starting_structure": "a calculated one from the Alexandria database"}, "values": {"filled_shells": {"Y 4d": {"electrons_per_atom": 2.0, "centre_eV": -3.24, "lower_mark_eV": -5.6, "upper_mark_eV": -1.2}, "Co 3d": {"electrons_per_atom": 7.8, "centre_eV": -1.98, "lower_mark_eV": -4.2, "upper_mark_eV": -0.7}, "Rh 4d": {"electrons_per_atom": 8.1, "centre_eV": -3.13, "lower_mark_eV": -5.6, "upper_mark_eV": -1.2}, "C 2p": {"electrons_per_atom": 3.3, "centre_eV": -5.72, "lower_mark_eV": -7.2, "upper_mark_eV": -2.8}}, "states_at_the_fermi_level_per_eV_per_atom": 0.3, "mean_states_per_eV_per_atom_in_ranges_from_the_fermi_level": {"−1.5 to 0 eV": 0.76, "−0.3 to 0 eV": 0.33, "0 to 0.3 eV": 0.41, "0 to 1.5 eV": 0.58}, "shares_at_the_fermi_level_percent": {"Rh 4d": 49, "Co 3d": 32, "C 2p": 8, "Y 4d": 4, "the rest": 8}, "states_at_the_fermi_level_per_eV_per_atom_of_its_element": {"Y 4d": 0.058, "Co 3d": 0.48, "Rh 4d": 0.37, "C 2p": 0.12}}, "ground_state": {"method": "r²SCAN", "program": "our DFT code", "energy_above_hull_meV_per_atom": 129, "magnetic_order": "antiferromagnetic"}, "notes_on_the_results": {"notes": ["Within 1.5 eV of the Fermi level the density of states, per eV and atom and averaged over about 0.1 eV, is highest (1.35) at the lower end of that range. Within 1.5 eV of the Fermi level it is lowest (0.23) at the upper end of that range."]}, "run_times": {"this_property": ["Our DFT code, r²SCAN single point with density of states (10 atoms, 9×9×9 k-mesh, 16×16×16 k-mesh for the density of states, spin-polarised): 61 s on 16 vCPUs (AMD EPYC)."]}}